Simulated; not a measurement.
{"formula": "CuAuSe4", "space_group": "P2_1/m", "property": "point defect", "of": {"defect": "Au vacancy"}, "method": {"name": "HSE06 supercell at one k-point, with the atoms held where r²SCAN left them after a search in PBEsol, and corrected for its size", "program": "VASP 6.6.1, with our DFT code for the band gap and the permittivities, our DFT code for the step to the valence-band top, and pydefect 0.10.1 for the correction", "known_error": "This sort of defect wasn't checked systematically, but donors' levels deeper than 0.1 eV were 0.3 eV from measured ones on average, and anion vacancies' 0.5 eV. Any check of this hybrid's levels against measurement, here or in the notes, used r²SCAN's step from the supercell's highest filled level to the valence-band top. None was repeated with the hybrid's own step, which is used here. That step is calculated in our DFT code, and is taken to be the same in VASP."}, "notes": ["Charges from +3 to −3 were calculated, in a supercell of 48 atoms whose images lie 11.0 Å apart. There, at one mean-value k-point, away from Γ, VASP relaxed 22 defect structures with PBEsol, and then, with r²SCAN, the best at each charge that the defect held. A relaxation stops, often at its first step in the second functional, once it is predicted to gain under 4 meV more in the first or 8 meV in the second, and that gain is counted. One that runs out of steps may have up to 50 meV left. The size correction (after Kumagai and Oba) uses a static permittivity of 12 to 22 by axis.", "The remaining notes are on the crystal's structure and ground state.", "r²SCAN puts Cu's and Ag's filled d levels too high, so such a compound's gap is typically 0.6 to 1.1 eV too narrow, and can close."], "caution": "Some of these results are doubtful; see the notes after them.", "values": {"host_band_gap_eV": 0.48, "stable_charges": [1, -1], "further_charges_may_be_stable": true, "transition_levels": [{"charges": "+1/-1", "above_valence_band_eV": 0.38, "below_conduction_band_eV": 0.1}]}, "structure": {"cell": {"a": 4.488, "b": 7.453, "c": 8.124, "beta": 93.62}, "sites": [["Cu", "2e", 0.4605, 0.25, 0.3385], ["Au", "2a", 0, 0, 0], ["Se", "2e", 0.5676, 0.25, 0.632], ["Se", "2e", 0.6541, 0.25, 0.0675], ["Se", "4f", 0.1038, 0.4995, 0.3054]], "relaxed_in": "r²SCAN", "starting_structure": "a measured one from the Crystallography Open Database"}, "ground_state": {"method": "r²SCAN", "program": "our DFT code", "energy_above_hull_meV_per_atom": 0, "magnetic_order": "none"}, "notes_on_the_results": {"notes": ["VASP then ran HSE06 on four of the defect's structures and on the perfect cell, with the atoms held. Those are the states that were stable in r²SCAN or might become so, and the hybrid hasn't tested any other charge. The valence-band top is the perfect cell's highest level, moved by HSE06's own step from its k-point to the true top, and the gap of 0.5 eV is HSE06's by our DFT code. These values leave out spin–orbit coupling, which widens the ground state's gap by 0.02 eV. The step from the perfect cell's highest filled level to the valence-band top is 0.30 eV, by two HSE06 runs in our DFT code on r²SCAN's structures: the perfect supercell at its one k-point, and the crystal's own cell on a k-mesh. Having only one k-point shifts that level, usually downwards through the exact exchange, and counting the step from it cancels that error.", "As the Fermi level rises through the gap, the defect's charge goes from +1 to −1. (+1/−1) lies 0.38 eV above the valence-band top and 0.10 eV below the conduction-band bottom. It takes more than one electron at once, but there the charge 0 lies 0.03 eV higher, so near that a negative U isn't shown.", "At a charge of +1, its 4 nearest Se (at first 2.50 Å away) move by up to 0.2 Å outwards and 0.5 Å inwards, and 4 atoms have between them formed 2 Se–Se bonds of 2.46 Å. At a charge of −1, its 4 nearest Se (at first 2.50 Å away) move about 0.35 Å inwards, and 4 atoms have between them formed 2 Se–Se bonds of 2.65 Å.", "The level (+1/−1) lies so near the conduction-band bottom that the charge −1 may not be stable."]}, "run_times": {"this_property": ["Our DFT code, r²SCAN single point (12 atoms, 45 k-points): 13 s on 4 vCPUs (Intel Xeon).", "Our DFT code, HSE06 single point with band energies (12 atoms, 54 k-points, bands at 8 k-points): 5.4 min on 16 vCPUs (Intel Xeon).", "Our DFT code, HSE06 single point (12 atoms, 54 k-points): 2.1 min on 16 vCPUs (Intel Xeon).", "Our DFT code, r²SCAN single point with band energies (12 atoms, 72 k-points, bands at 4 k-points): 19 s on 4 vCPUs (Intel Xeon).", "Our DFT code, r²SCAN DFPT Γ-point phonons, permittivity and Born charges with their ground state (12 atoms, 160 k-points, further k-points of its own for the field's response): 6.1 min on 16 vCPUs (AMD EPYC).", "pydefect, finite-size charge corrections, 25 runs: 1 to 3 s each on 4 vCPUs, summing to 51 s.", "Our DFT code, HSE06 single point of the perfect supercell for the step to the valence-band top (48 atoms, 1 k-point): 61 s on 16 vCPUs (Intel Xeon).", "Our DFT code, HSE06 single point with band edges for the step to the valence-band top (12 atoms, 72 k-points): 49 s on 16 vCPUs (Intel Xeon).", "Its runs, timed or not, include those on the perfect crystal, and the semilocal search for the defect's structures."]}}